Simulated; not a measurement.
{"formula": "C16H12O", "space_group": "P-1", "property": "refractive index and optical absorption", "method": {"name": "r²SCAN+rVV10 by independent particles, moved to HSE06's gap, without excitons, local fields, phonons or spin–orbit coupling", "program": "dft", "known_error": "In our tests on three crystals of molecules or rare-gas atoms the refractive index was 6 to 9% too high, partly because their relaxed cells are denser than the measured ones."}, "notes": ["Local fields, which are strong in a molecule or a molecular ion, would lower the index most along its bonds, and can halve the birefringence, though they hardly changed a carbonate's.", "The onsets rest on HSE06's gap, which is too narrow in such crystals, and leave out excitons, which lower a real edge and so take back much of that error, or reverse it. In our two tests, that gap lay 0.3 and 0.4 eV above the measured edge of absorption.", "Coordinates of k are in the reciprocal axes of the conventional cell.", "The remaining notes are on the crystal's structure and ground state.", "In a crystal of molecules, the gap in r²SCAN+rVV10 was typically 35 to 45% narrower than by G₀W₀ in our tests."], "structure": {"cell": {"a": 7.79, "b": 7.916, "c": 9.545, "alpha": 84.08, "beta": 68.08, "gamma": 75.7}, "sites": [["C", "2i", 0.0091, 0.2778, 0.1151], ["C", "2i", 0.0238, 0.2592, 0.3655], ["C", "2i", 0.0891, 0.3138, 0.2135], ["C", "2i", 0.1195, 0.2819, 0.4648], ["C", "2i", 0.1268, 0.8255, 0.5835], ["C", "2i", 0.1366, 0.8116, 0.834], ["C", "2i", 0.2059, 0.8611, 0.6826], ["C", "2i", 0.2468, 0.4078, 0.158], ["C", "2i", 0.2846, 0.3316, 0.4124], ["C", "2i", 0.2969, 0.672, 0.1833], ["C", "2i", 0.3018, 0.847, 0.1613], ["C", "2i", 0.3777, 0.3774, 0.2495], ["C", "2i", 0.4275, 0.5526, 0.2328], ["C", "2i", 0.4236, 0.2192, 0.7618], ["C", "2i", 0.4333, 0.3943, 0.7377], ["C", "2i", 0.4453, 0.8987, 0.1885], ["H", "2i", 0.0611, 0.319, -0.0023], ["H", "2i", 0.0559, 0.2507, 0.5837], ["H", "2i", 0.179, 0.8665, 0.4661], ["H", "2i", 0.1953, 0.8408, 0.9128], ["H", "2i", 0.1978, 0.9406, 0.126], ["H", "2i", 0.3219, 0.9279, 0.6406], ["H", "2i", 0.3312, 0.3786, 0.0391], ["H", "2i", 0.312, 0.1761, 0.7434], ["H", "2i", 0.358, 0.3415, 0.487], ["H", "2i", 0.3315, 0.4872, 0.6992], ["H", "2i", 0.4538, 0.0341, 0.1696], ["H", "2i", 0.5054, 0.2766, 0.1966], ["O", "2i", 0.1682, 0.5992, 0.1614]], "relaxed_in": "r²SCAN+rVV10", "starting_structure": "a measured one from the Crystallography Open Database"}, "values": {"refractive_index_at_long_wavelengths": 1.84, "electronic_permittivity": 3.39, "refractive_index_at_589_nm": 1.9, "refractive_index_at_589_nm_by_polarisation": {"at 57° from b": 1.67, "at 41° from c": 1.86, "at 24° from a": 2.14}, "birefringence_at_long_wavelengths": 0.408, "birefringence_at_589_nm": 0.478, "abbe_number": 18, "onset_of_direct_absorption_at_1_per_μm_eV": 3.97, "onset_above_band_gap_eV": 0.12, "onset_of_direct_absorption_at_10_per_μm_eV": 4.11, "direct_absorption_at_589_nm_per_μm": 0, "efficiency_of_an_ideal_solar_cell_0.5_μm_thick_by_direct_absorption_percent": 0.0}, "ground_state": {"method": "r²SCAN+rVV10", "program": "dft", "energy_above_hull_meV_per_atom": 192, "magnetic_order": "none"}, "notes_on_the_results": {"notes": ["Every transition is moved up by 0.79 eV, which makes the least direct gap 3.91 eV, as in HSE06. The band gap in HSE06 is 3.86 eV, and without phonons nothing is absorbed between the two.", "The transition across r²SCAN+rVV10's least direct gap, at a point near k = (0.51, 0.08, 0.37), is weak: its Kane energy 2|p|²/m is 0.07 eV, as a mean over polarisations. The first transition at that point whose mean Kane energy is 1 eV or more lies 0.22 eV higher.", "Some polarisation reaches 1 per μm at 3.93 eV, and at 4.20 eV all of them do, a spread of 0.28 eV. The first polarisation lies at 28° from a and the last at 56° from b, 78° apart.", "Up to 11 eV, the mean ε₂, smoothed by 0.1 eV, has peaks of 4.2 at 5.6 eV, 3.3 at 6.4 eV and 1.1 at 7.7 eV."]}, "run_times": {"this_property": ["HSE06 single point with band energies (58 atoms, 12 k-points, bands at 8 k-points): 29 s on 16 vCPUs (Intel Xeon).", "r²SCAN+rVV10 single point with independent-particle optics (58 atoms, 36 k-points, 215 bands, k·p interpolation between the k-points): 55 s on 16 vCPUs (Intel Xeon).", "r²SCAN+rVV10 single point with independent-particle optics (58 atoms, 36 k-points, 1 k-point for the optics, 80 empty bands): 19 s on 16 vCPUs (AMD EPYC).", "Together these used 27 vCPU-minutes."]}}